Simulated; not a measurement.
{"formula": "CuMg31O32", "space_group": "Pm-3m", "property": "relaxed structure and formation energy", "method": {"name": "r²SCAN", "program": "dft", "known_error": "On oxides and halides in our tests, it missed measured formation enthalpies by 0.07 eV per atom and volumes by 1% on average. Its competing phases and elements may have used one too. Put on one zero, their energies agreed within 0.13 meV per atom in nine of ten, but about one magnetic run in fifty ended in another state."}, "notes": ["The hull is built from a list of measured and predicted phases of these elements, in the same method. Most of those were relaxed by a learned potential and then loosely by DFT, which in a few left the potential's cell as it was.", "In our tests the cohesive energies of 22 transition metals missed by 0.4 eV per atom on average, and a compound carries its elements' errors in proportion.", "A label such as Mg1 counts that element's sites, in the structure's order.", "The formation energy is relative to fcc Cu, hcp Mg and O₂ molecules.", "Our list of phases has no other structure of this formula, so none was compared.", "r²SCAN can choose the wrong magnetic order, or give one to a crystal that really has none."], "caution": "Some of these results are doubtful; see the notes after them.", "structure": {"cell": {"a": 8.411}, "sites": [["Cu", "1a", 0, 0, 0], ["Mg", "1b", 0.5, 0.5, 0.5], ["Mg", "3c", 0, 0.5, 0.5], ["Mg", "3d", 0.5, 0, 0], ["Mg", "12i", 0, 0.2495, 0.2495], ["Mg", "12j", 0.5, 0.2499, 0.2499], ["O", "6e", 0.2522, 0, 0], ["O", "6f", 0.25, 0.5, 0.5], ["O", "8g", 0.2497, 0.2497, 0.2497], ["O", "12h", 0.2499, 0.5, 0]], "relaxed_in": "r²SCAN", "before_relaxation": {"source": "a guess, made by putting other elements into another crystal's structure, and relaxing or resizing it with learned potentials", "space_group": "Pm-3m", "cell": {"a": 8.409}, "sites": [["Cu", "1a", 0, 0, 0], ["Mg", "1b", 0.5, 0.5, 0.5], ["Mg", "3c", 0, 0.5, 0.5], ["Mg", "3d", 0.5, 0, 0], ["Mg", "12i", 0, 0.2484, 0.2484], ["Mg", "12j", 0.5, 0.2495, 0.2495], ["O", "6e", 0.2603, 0, 0], ["O", "6f", 0.2507, 0.5, 0.5], ["O", "8g", 0.2497, 0.2497, 0.2497], ["O", "12h", 0.2516, 0.5, 0]]}}, "values": {"formation_energy_eV_per_atom": -2.895, "energy_above_hull_meV_per_atom": 9, "cohesive_energy_eV_per_atom": 5.2, "band_gap_eV": 0.77, "density_g_per_cm3": 3.71, "volume_Å3_per_atom": 9.3, "magnetic_order": "ferromagnetic", "kind_of_order_is_decided_in_this_method": false, "net_moment_μB_per_formula_unit": 1.0, "dimensions_of_bonding": 3, "is_polar": false, "nearest_neighbours_Å": {"Mg–O": 2.08, "Cu–O": 2.12}, "neighbours": {"Cu": "6 O at 2.12 Å [CuO₆ octahedron]", "Mg1, Mg2, Mg3, Mg4 and Mg5": "6 O at 2.08 to 2.11 Å [MgO₆ octahedron]", "O1": "5 Mg (1 at 2.08 and 4 at 2.10 Å) and 1 Cu at 2.12 Å", "O2, O3 and O4": "6 Mg at 2.10 to 2.11 Å"}, "shortest_distances_of_other_pairs_Å": {"Cu–Mg": 2.97, "Mg–Mg": 2.97}, "lowest_mixture_of_other_formulas": [{"formula": "MgO", "space_group": "Fm-3m", "share_of_atoms": 0.969, "formation_energy_eV_per_atom": -2.973, "structure_is_from": "the Materials Project"}, {"formula": "CuO", "space_group": "C2/c", "share_of_atoms": 0.031, "formation_energy_eV_per_atom": -0.771, "structure_is_from": "the Materials Project"}], "energy_above_that_mixture_meV_per_atom": 9}, "notes_on_the_results": {"notes": ["A learned potential took the relaxation's first steps, and DFT finished it. Its relaxation looked for no distortion of lower symmetry, except any that an order of spins or orbitals brings. A separate calculation of its harmonic phonons, in the same method, gave an imaginary mode. That may mean that the crystal would distort at 0 K, but in a metal or a magnet it can also be only an error of that calculation. These values are for the structure as given.", "Through its 6 O, Cu shares edges with 12 Mg, and corners with 6 Mg. Through their 6 O, Mg1, Mg2 and Mg5 each share edges with 12 Mg, and corners with 6 Mg (Mg–O–Mg 180°). Through its 6 O, Mg3 shares edges with 12 Mg, and corners with 2 Cu and 4 Mg (Mg–O–Mg 180°). Through its 6 O, Mg4 shares edges with 1 Cu and 11 Mg, and corners with 6 Mg (Mg–O–Mg 179 to 180°).", "The relaxed crystal is itself among the listed phases, one built by analogy with a form of CuMg₃₀ZnO₃₂.", "The magnetic order is undecided, since the lowest states are too close to rank with confidence. The spins lie 8.4 Å or more apart and hardly couple, so they would be paramagnetic at all but the lowest temperatures.", "A distortion to a lower symmetry strains the crystal by up to 0.4% and shifts atoms by up to 0.08 Å, which is averaged out in the structure that is given. Before that averaging, Cu has 6 O (2 at 2.03 and 4 at 2.17 Å).", "Whether the band gap is direct is left open, since the calculated cell is nearly 32 copies of a smaller one, whose bands it folds together.", "Without a U, the gap in r²SCAN of a compound with moments on an open d shell can be several times too narrow."]}, "run_times": {"relaxation_and_ground_state": ["The learned potential PET-MAD, first guess at the structure, which DFT may not use (64 atoms): 16 s on 4 vCPUs (AMD EPYC).", "r²SCAN single point, 15 runs (spin-polarised): from 15 s (64 atoms, 3×3×3 k-mesh) to 77 s (128 atoms, 75 k-points) on 16 vCPUs (AMD EPYC), summing to 9.0 min.", "r²SCAN single point (64 atoms, 32 k-points, light settings): 19 s on 4 vCPUs (AMD EPYC).", "r²SCAN relaxation (64 atoms, 5×5×5 k-mesh, spin-polarised, 5 steps): 3.4 min on 16 vCPUs (AMD EPYC).", "r²SCAN single point, 6 runs (spin-polarised): from 19 s (64 atoms, 3×3×3 k-mesh, light settings) to 2.6 min (64 atoms, 500 k-points) on 16 vCPUs (AMD EPYC), summing to 5.1 min.", "r²SCAN relaxation, 2 runs (spin-polarised): 58 s (64 atoms, 36 k-points, 8 steps) and 3.5 min (128 atoms, 16 k-points, 6 steps) on 16 vCPUs.", "r²SCAN single point with band energies, 3 runs (64 atoms, 5×5×5 k-mesh, spin-polarised): from 49 s (bands at 6 k-points) to 83 s (bands at 46 k-points) on 16 vCPUs (AMD EPYC), summing to 3.2 min.", "Together these used 6.7 vCPU-hours."]}}